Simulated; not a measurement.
{"formula": "TbHo3S6", "space_group": "P2_1/m", "property": "point defect", "of": {"defect": "Zr on Tb's site"}, "method": {"name": "HSE06 supercell at one k-point, with the atoms held where r²SCAN left them after a search in PBEsol, and corrected for its size", "program": "VASP 6.6.1, with our DFT code for the band gap and the permittivities, and pydefect 0.10.1 for the correction"}, "notes": ["Charges from +1 to −1 were calculated, in a supercell of 60 atoms whose images lie 11.0 Å apart. There, at one mean-value k-point, away from Γ, VASP relaxed ten defect structures with PBEsol, and then, with r²SCAN, the best at each charge that the defect held. A relaxation stops, often at its first step in the second functional, once it is predicted to gain under 4 meV more in the first or 8 meV in the second, and that gain is counted. One that runs out of steps may have up to 50 meV left. The size correction (after Kumagai and Oba) uses a static permittivity of 14.6 to 17.7 by axis.", "Only the nearest neighbours are listed, so longer bonds may be left out.", "The remaining notes are on the crystal's structure and ground state.", "Tb and Ho are calculated as trivalent, with their 4f electrons held in the core, so those moments and levels are left out. Their PAW files are pslibrary's, regenerated with an added f projector that was set by agreement with VASP.", "The gap in r²SCAN is typically 20 to 30% too narrow, by our tests."], "caution": "Some of these results are doubtful; see the notes after them.", "structure": {"cell": {"a": 10.966, "b": 3.925, "c": 11.233, "beta": 108.77}, "sites": [["Tb", "2e", 0.0452, 0.25, 0.1913], ["Ho", "2e", 0.1611, 0.25, 0.5843], ["Ho", "2e", 0.4343, 0.25, 0.3317], ["Ho", "2e", 0.682, 0.25, 0.0032], ["S", "2e", 0.1122, 0.25, 0.9626], ["S", "2e", 0.3973, 0.25, 0.5623], ["S", "2e", 0.4774, 0.25, 0.1127], ["S", "2e", 0.7433, 0.25, 0.7757], ["S", "2e", 0.8077, 0.25, 0.2509], ["S", "2e", 0.9184, 0.25, 0.5975]], "relaxed_in": "r²SCAN", "starting_structure": "a calculated one from the Alexandria database"}, "values": {"host_band_gap_eV": 1.9, "stable_charges": [1, 0], "further_charges_may_be_stable": true, "transition_levels": [{"charges": "+1/0", "above_valence_band_eV": null, "below_conduction_band_eV": null}]}, "ground_state": {"method": "r²SCAN", "program": "our DFT code", "energy_above_hull_meV_per_atom": 3, "magnetic_order_without_4f_moments": "none"}, "notes_on_the_results": {"notes": ["VASP then ran HSE06 on three of the defect's structures and on the perfect cell, with the atoms held. Those are the states that were stable in r²SCAN or might become so, with any other spin that lay lowest in PBEsol but that neither of the two could hold, and the hybrid hasn't tested any other charge. The valence-band top is the perfect cell's highest level, moved by r²SCAN's step from its k-point to the true top, and the gap of 1.9 eV is HSE06's by our DFT code. The 4f electrons of Tb and Ho are held in the core, so any band edge, level or trapping that they would bring is left out.", "As the Fermi level rises through the gap, the defect's charge goes from +1 to 0. (+1/0) isn't settled: at a charge of 0, the study in r²SCAN, with self-interaction taken out, traps its electron, and the hybrid binds it less than that study does, and by under 0.6 eV if at all, on a structure from that study. It isn't known whether the defect can turn negative.", "Counting from the valence-band top, the study from r²SCAN's energies, in the same gap, has (+1/0) at 1.49 eV. That study's energy at a charge of 0 isn't plain r²SCAN's, whose self-interaction tends to spread a carrier. The trapped electron's energy is taken from its orbital, as calculated in the same structure without that carrier.", "At a charge of +1, it has 8 S at 2.62 to 2.97 Å, where Tb had 8 S at 2.81 to 3.00 Å.", "With self-interaction taken out, the study in r²SCAN traps an electron 0.40 eV from the conduction-band bottom, at a charge of 0. Methods can differ by half an eV or more on such a carrier, even on one structure.", "Where Zr has a partly filled d or f shell, its levels are less sure, since its structures and spins come from semilocal functionals, and a hybrid too can misplace such a shell. At a charge of −1 the extra electrons spread widely from each of the search's usual starting structures that settled in PBEsol, whose conduction band lies too low. So four distorted starting structures were relaxed again at a k-point where that band lies 0.58 eV higher. None gave a settled structure with those electrons localised in the gap. A DX centre isn't ruled out.", "These further numbers aren't settled. A state at a charge of 0 isn't counted, since a carrier is bound less than in r²SCAN with its self-interaction taken out. If it is counted, then by HSE06's own states, at +1 and 0, (+1/0) lies 0.29 eV below the conduction-band bottom.", "No starting structure put a second electron into the first one's distortion, so a state with two may lie lower than any here, which would deepen its level or add one."], "on_the_method": {"known_error": "Twenty donors' levels were 0.13 eV from measured ones on average, but the eight deeper than 0.1 eV were 0.3 off and the worst 1.2."}}, "run_times": {"this_property": ["Our DFT code, r²SCAN single point (20 atoms, 24 k-points): 16 s on 4 vCPUs (Intel Xeon).", "Our DFT code, HSE06 single point (20 atoms, 48 k-points): 2.0 min on 32 vCPUs (Intel Xeon).", "Our DFT code, r²SCAN single point with band energies (20 atoms, 48 k-points, bands at 4 k-points): 31 s on 4 vCPUs (Intel Xeon).", "Our DFT code, r²SCAN DFPT Γ-point phonons, permittivity and Born charges with their ground state (20 atoms, 48 k-points, 336-point k-mesh for the field's response in a reduced basis): 26 min on 16 vCPUs (Intel Xeon).", "pydefect, finite-size charge corrections, 17 runs: 2 s each on 4 vCPUs (AMD EPYC), summing to 34 s.", "Its runs, timed or not, include those on the perfect crystal, and the semilocal search for the defect's structures."]}}